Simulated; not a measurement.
{"formula": "CaHgBr2", "space_group": "R-3m", "property": "effective masses", "method": {"name": "r²SCAN+rVV10 without spin–orbit coupling or phonons, as the bare bands' conductivity masses, averaged over each edge's carriers at 300 K", "program": "The DFT code and BoltzTraP2 26.3.1", "known_error": "In our tests against HSE06 with spin–orbit coupling, r²SCAN's mean masses were 8% off for the electrons of 12 semiconductors and 13% off for the holes of nine, which were mostly too light."}, "notes": ["A carrier's mass is the harmonic mean over directions.", "The distance to the next band is the least at one k-point, among the states within 0.1 eV of the edge.", "Spin–orbit coupling on its heavy atoms can change the masses markedly.", "Coordinates of k are in the reciprocal axes of the conventional cell.", "The remaining notes are on the crystal's structure and ground state.", "The gap of a halide in r²SCAN+rVV10 is typically 25 to 35% too narrow, by our tests.", "With spin–orbit coupling a gap in r²SCAN+rVV10 is usually too narrow, so it needn't be nearer the real one than the gap without."], "values": {"electron_mass_mₑ": 0.83, "electron_masses_by_direction_mₑ": {"in the ab plane": 0.58, "along c": 5.7}, "electron_density_of_states_mass_mₑ": 2.5, "effective_density_of_conduction_states_at_300_K_per_cm3": 9.9e+19, "conduction_bottom_at": "zone-boundary point k = (0, 0.5, 1)", "distance_to_the_next_conduction_band_eV": 0.01, "hole_mass_mₑ": 1.8, "hole_masses_by_direction_mₑ": {"in the ab plane": 1.2, "along c": 20}, "hole_density_of_states_mass_mₑ": 5.3, "effective_density_of_valence_states_at_300_K_per_cm3": 3.1e+20, "valence_top_at": "near k = (0.32, 0.32, 0)", "distance_to_the_next_valence_band_eV": 2.29}, "structure": {"cell": {"a": 4.152, "c": 27.581}, "sites": [["Ca", "3a", 0, 0, 0], ["Hg", "3b", 0, 0, 0.5], ["Br", "6c", 0, 0, 0.2755]], "relaxed_in": "r²SCAN+rVV10", "starting_structure": "a calculated one from the Alexandria database"}, "ground_state": {"method": "r²SCAN+rVV10", "program": "dft", "energy_above_hull_meV_per_atom": 98, "magnetic_order": "none"}, "notes_on_the_results": {"notes": ["The remaining notes are on the crystal's structure and ground state.", "The crystal's relaxation began in space group C2/m with 4 atoms in the primitive cell, and ended within 0.03 Å of the higher symmetry of space group R-3m."]}, "run_times": {"this_property": ["r²SCAN+rVV10 single point with band energies, 3 runs (4 atoms, 72 k-points): from 9 s (bands at 1 k-point) to 38 s (bands at 264 k-points) on 4 vCPUs (Intel Xeon), summing to 59 s.", "r²SCAN+rVV10 single point with band energies, 3 runs (4 atoms, 72 k-points): from 9 s (bands at 289 k-points) to 12 s (bands at 320 k-points) on 16 vCPUs (Intel Xeon), summing to 31 s.", "BoltzTraP2, band interpolation and Boltzmann transport (4 atoms, 3 bands, 629 irreducible k-points): 6 s on 4 vCPUs (AMD EPYC).", "Together these used 13 vCPU-minutes."]}}